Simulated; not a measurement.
{"formula": "CaCrTeO6", "space_group": "P-31c", "property": "electric field gradients and quadrupole couplings", "method": {"name": "r²SCAN", "program": "dft", "known_error": "In our tests on 74 crystals, none a known magnet or with a U, 83 quadrupole couplings lay typically 10% from the measured ones, but small ones can be far off, and in four salts with nearly degenerate d orbitals Fe's Mössbauer splittings were mostly 1.6 to 3 times too large."}, "notes": ["The gradients are for atoms at rest. Vzz is the tensor's principal value of largest size. A coupling is the size of eQVzz/h, for the isotope's tabulated quadrupole moment Q (Stone, IAEA, INDC(NDS)-0833, 2021).", "Spin–orbit coupling is left out, which can move the gradients at and beside Te. In our tests it moved some heavy elements' by next to nothing, and Bi's in Bi₂Se₃ by over half.", "The remaining notes are on the crystal's structure and ground state.", "r²SCAN can choose the wrong magnetic order, or give one to a crystal that really has none."], "caution": "The crystal's structure or ground state is in some doubt; see the notes after the results.", "structure": {"cell": {"a": 5.083, "c": 10.082}, "sites": [["Ca", "2b", 0, 0, 0], ["Cr", "2c", "1/3", "2/3", 0.25], ["Te", "2d", "2/3", "1/3", 0.25], ["O", "12i", -0.0021, 0.373, 0.6444]], "relaxed_in": "r²SCAN", "starting_structure": "a calculated one from the Alexandria database"}, "values": {"sites": {"Ca": {"Vzz_1e21_V_per_m2": 1.57, "asymmetry": 0.8, "isotope": "43Ca", "quadrupole_coupling_size_MHz": 1.55, "highest_NQR_line_MHz": 0.309}, "Cr": {"Vzz_1e21_V_per_m2": -8.23, "asymmetry": 0.06, "isotope": "53Cr", "quadrupole_coupling_size_MHz": 29.9, "highest_NQR_line_MHz": 14.9}, "Te": {"Vzz_1e21_V_per_m2": 11.5, "asymmetry": 0.15}, "O": {"Vzz_1e21_V_per_m2": 9.79, "asymmetry": 0.78, "isotope": "17O", "quadrupole_coupling_size_MHz": 6.06, "highest_NQR_line_MHz": 1.66}}}, "ground_state": {"method": "r²SCAN", "program": "dft", "energy_above_hull_meV_per_atom": 17, "magnetic_order": "antiferromagnetic"}, "notes_on_the_results": {"notes": ["By Löwdin's projections, O's p orbital along the axis of Vzz holds 1.51 electrons, and the two across it 1.76 each on average. These counts move charge from anions to cations, so they compare only between sites with like neighbours, and to about 0.03 electron. In our tests such counts followed large changes of a gradient, but not always those of about 10%.", "The gradients are those of the magnetic state, whose order, uneven filling of the orbitals or slight distortion can give a site a gradient or an asymmetry that the structure's symmetry forbids. Where it makes a site's atoms differ, the largest is given. Vzz runs from +6.49 to +9.79 at O. An NQR line leaves out the hyperfine field of that order, which would split it.", "The remaining notes are on the crystal's structure and ground state.", "In its magnetic order, a distortion strains the crystal by up to 1.7% and shifts atoms by up to 0.06 Å, which is averaged out in the structure that is given.", "Without a U, the gap in r²SCAN of a compound with moments on an open d shell can be several times too narrow."]}, "run_times": {"this_property": ["r²SCAN single point with electric field gradients (36 atoms, 112 k-points, spin-polarised): 51 s on 16 vCPUs (AMD EPYC).", "r²SCAN single point (36 atoms, 112 k-points, spin-polarised): 74 s on 16 vCPUs (AMD EPYC).", "Together these used 33 vCPU-minutes."]}}